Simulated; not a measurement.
{"formula": "PrH2", "space_group": "Fm-3m", "property": "relaxed structure and ground state", "method": {"name": "HSEsol", "program": "our DFT code", "in_general": "The crystal is relaxed with density functional theory in our DFT code, a plane-wave PAW code, using HSEsol, a hybrid of PBEsol with a quarter of exact exchange at short range, with spin. DFT starts from a learned potential's guess (PET-MAD or PET-OMat) where that lies near the starting structure, and from the starting structure too where the guess goes far. A few collinear magnetic orders are tried wherever a moment survives, and the relaxation keeps the starting symmetry unless such an order lowers it. All this is at 0 K, for perfectly ordered crystals, without zero-point energy, spin–orbit coupling, a Hubbard U or long-range dispersion forces. Here r²SCAN relaxes each crystal first and searches its magnetic orders. HSEsol then relaxes it again on a coarser k-mesh, and its energy is corrected to the usual mesh by the change that r²SCAN shows between the two. In HSE06, where we tested it, that leaves an error of about 2 meV per atom in an insulator, and up to 20 in a metal. Where both functionals give a crystal no moments and a gap of over 0.15 eV, and r²SCAN shows that the coarser mesh displaces its structure, that is corrected in the same way.", "caveats": ["Holding 4f in the core can leave false steps in formation energy against La and Lu, which keep it in the valence. We haven't measured them in HSEsol. A frozen 4f shell overstates the lanthanides' contraction. In our r²SCAN tests against measured cells, insulators' volumes were typically 2% too large with Pr or Nd and 1 to 2% too small with Dy to Tm, against 0.5% too large with Y, La or Lu.", "HSEsol keeps HSE06's screening length, which HSE06's authors chose partly by its agreement with 13 solids' measured band gaps.", "Our PAW files hold the 4f electrons of Pr in the core, as those of a trivalent ion, so its 4f moments and levels are left out unless a method treats that shell by name."]}, "notes": ["Pr is calculated as trivalent, with its 4f electrons held in the core, so their moment and levels are left out. Its PAW file is pslibrary's, regenerated by Quantum ESPRESSO 7.5's atomic code with an added f projector that was set by agreement with VASP.", "Holding 4f in the core can leave false steps in formation energy against La and Lu, which keep it in the valence. We haven't measured them in HSEsol. A frozen 4f shell overstates the lanthanides' contraction. In our r²SCAN tests against measured cells, insulators' volumes were typically 2% too large with Pr or Nd and 1 to 2% too small with Dy to Tm, against 0.5% too large with Y, La or Lu.", "HSEsol began from r²SCAN's result, and ran on a coarser k-mesh. Its energy is corrected to the usual mesh by the change that r²SCAN shows between the two, which in a metal leaves it uncertain by 5 to 20 meV per atom."], "values": {"volume_Å3_per_atom": 13.91, "density_g_per_cm3": 5.69, "formation_energy_eV_per_atom": -0.76, "band_gap_eV": 0.0, "magnetic_order_without_4f_moments": "none"}, "structure": {"cell": {"a": 5.506}, "sites": [["Pr", "4a", 0, 0, 0], ["H", "8c", 0.25, 0.25, 0.25]], "relaxed_in": "HSEsol", "starting_structure": "a measured one, of the deuterated compound, from the Crystallography Open Database", "before_relaxation": {"space_group": "Fm-3m", "cell": {"a": 5.491}, "sites": [["Pr", "4a", 0, 0, 0], ["H", "8c", 0.25, 0.25, 0.25]]}}, "measured": ["Measured at an unlisted temperature: a = 5.491 Å (Arons and Cable, Solid State Communications 55, 835, 1985; COD 1537670). That crystal had deuterium in place of hydrogen. The relaxed volume is 0.8% larger."], "notes_on_the_results": {"notes": ["Relaxed PrH₂: space group Fm-3m, 3 atoms in the primitive cell, 13.91 Å³ per atom, 5.69 g/cm³", "Neighbours: Pr has 8 H at 2.38 Å and 12 Pr at 3.89 Å [PrH₈ cube]. H has 4 Pr at 2.38 Å.", "Formation energy: −0.760 eV per atom, from double hcp Pr (space group P6_3/mmc) and H₂ molecules.", "Magnetism: no moments. Pr's 4f moment is left out, since its 4f electrons are held in the core. No lower state with moments came from a search in r²SCAN.", "r²SCAN had relaxed the crystal to 14.32 Å³ per atom.", "Band gap (HSEsol): none, so it is a metal."]}, "run_times": {"this_calculation": ["Our DFT code, r²SCAN single point, 6 runs (3 atoms): from 4 s (9×9×9 k-mesh, light settings) to 8 s (9×9×9 k-mesh, spin-polarised, light settings) on 4 vCPUs, summing to 35 s.", "Our DFT code, r²SCAN relaxation, 2 runs (3 atoms): 6 s (1,024 k-points, 5 steps) and 17 s (17×17×17 k-mesh, 4 steps) on 4 vCPUs (Intel Xeon).", "Our DFT code, HSEsol relaxation (3 atoms, 8×8×8 k-mesh, 5 steps): 1.9 min on 16 vCPUs (Intel Xeon).", "Together these used 35 vCPU-minutes."]}}